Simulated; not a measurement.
{"formula": "SrMg2Au3", "space_group": "Cmcm", "property": "electric field gradients and quadrupole couplings", "method": {"name": "r²SCAN", "program": "dft", "known_error": "These runs use's own PAW data, which differ from the ground state's."}, "notes": ["The gradients are for atoms at rest. Vzz is the tensor's principal value of largest size. A coupling is the size of eQVzz/h, for the isotope's tabulated quadrupole moment Q (Stone, IAEA, INDC(NDS)-0833, 2021). A site's number counts its element's sites in the structure's order.", "Spin–orbit coupling is left out, which can move the gradients at and beside Au. In our tests it moved some heavy elements' by next to nothing, and Bi's in Bi₂Se₃ by over half."], "caution": "Some of these results are doubtful; see the notes after them.", "structure": {"cell": {"a": 11.224, "b": 8.264, "c": 5.897}, "sites": [["Sr", "4c", 0, 0.1715, 0.25], ["Mg", "8e", 0.2955, 0, 0], ["Au", "4c", 0, 0.5557, 0.25], ["Au", "8g", 0.1615, 0.8048, 0.25]], "relaxed_in": "r²SCAN", "starting_structure": "a calculated one from the Alexandria database"}, "values": {"sites": {"Sr": {"Vzz_1e21_V_per_m2": -1.11, "asymmetry": 0.96, "isotope": "87Sr", "quadrupole_coupling_size_MHz": 8.2, "highest_NQR_line_MHz": 1.26}, "Mg": {"Vzz_1e21_V_per_m2": 1.15, "asymmetry": 0.27, "isotope": "25Mg", "quadrupole_coupling_size_MHz": 5.53, "highest_NQR_line_MHz": 1.64}, "Au1": {"Vzz_1e21_V_per_m2": -12.9, "asymmetry": 0.54, "Vzz_axis": "along a", "isotope": "197Au", "quadrupole_coupling_size_MHz": 170, "highest_NQR_line_MHz": 89.1}, "Au2": {"Vzz_1e21_V_per_m2": -22.8, "asymmetry": 0.27, "Vzz_axis": "at 36° to its shortest bond (to Mg)", "isotope": "197Au", "quadrupole_coupling_size_MHz": 301, "highest_NQR_line_MHz": 152}}}, "ground_state": {"method": "r²SCAN", "program": "dft", "energy_above_hull_meV_per_atom": 60, "magnetic_order": "none"}, "notes_on_the_results": {"notes": ["By Löwdin's projections in the DFT code, Au1's d orbitals hold 9.78 electrons, and dxy + dx²−y² − (dxz + dyz)/2 − dz² is +0.01, with z along the axis of Vzz; Au2's d orbitals hold 9.81 electrons, and dxy + dx²−y² − (dxz + dyz)/2 − dz² is +0.02, with z along the axis of Vzz. These counts move charge from anions to cations, so they compare only between sites with like neighbours, and to about 0.03 electron. A positive imbalance makes Vzz more positive, but uneven p orbitals, which aren't counted, often outweigh it.", "The gradient at Au1 and Au2 is less sure than the known error says. Those of linear gold(I) were 11 to 38% too small, and those of square-planar gold(III) up to 1.9 mm/s off, most of all where the measured one is near zero.", "At Sr and Mg, a coarser mesh of k-points may change the gradient by up to a quarter, or by 0.04 × 10²¹ V/m² where it is small.", "Where the asymmetry is near 1, Vzz's sign and axis say little."]}, "run_times": {"this_property": ["r²SCAN single point with electric field gradients (12 atoms, 672 k-points): 65 s on 4 vCPUs (Intel Xeon).", "r²SCAN single point with electric field gradients on a coarser k-mesh as a check (12 atoms, 336 k-points): 22 s on 4 vCPUs (Intel Xeon).", "r²SCAN single point (12 atoms, 336 k-points): 11 s on 16 vCPUs (Intel Xeon).", "Together these used 8.7 vCPU-minutes."]}}